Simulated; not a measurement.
{"property": "capture of carriers at a defect's level", "host": "monoclinic HfO₂", "formula": "HfO2", "space_group": "P2_1/c", "defect": "Sr on a site of Hf next to Ta on a site of Hf", "symbol": "Sr_Hf–Ta_Hf", "level": "(-2/-3)", "series": ["Capture at the levels of Sr_Hf–Ta_Hf in monoclinic HfO₂", "Capture at the (-2/-3) level of Sr_Hf in monoclinic HfO₂, alone and with a neighbouring defect", "Capture at the (-2/-3) level of Ta_Hf in monoclinic HfO₂, alone and with a neighbouring defect"], "method": "Every value is calculated by DFT, and not measured, in our plane-wave PAW DFT code. Each is under its method's name: the screened hybrid HSE06; DD-r²SCAN, which is r²SCAN with a share of 1/ε∞ = 0.22 of unscreened exact exchange; the middle-range hybrid HISS; or plain r²SCAN, whose gap is too narrow. The cell has 144 sites, on r²SCAN's lattice, with one mean-value k-point and smooth cutoffs centred on 510 eV (HSE06 and HISS) and 540 eV (DD-r²SCAN and r²SCAN). Each charge's start came from a search of many sites, shapes and spins in r²SCAN and HSE06, on an earlier build. HSE06 relaxed those starts. To find two states that a downhill path joins, one charge's structure is then given the other charge and relaxed. Each method relaxed both states at those spins, and followed each along the line through the minima, with closed shells kept unpolarised. Lower electronic states were searched for at both minima's structures, and not at the other points. The points take a looser SCF tolerance than the default, which moved a test's energy by under 0.2 meV. Where the carrier leaves its orbital on the defect, the difference of the two curves is extended as a straight line. Levels have Kumagai and Oba's correction (Phys. Rev. B 89, 195205), and count from that method's own band edges. The ions beyond the cell are added, as a second vibration that a point charge displaces, to the relaxation energies, Huang–Rhys factors, light, barriers and cross-sections. Cross-sections follow Alkauskas, Yan and Van de Walle (Phys. Rev. B 90, 075202), on each method's anharmonic curves. All take HSE06's electron–phonon coupling with the bands within 26 meV of the edge, uncorrected for the cell's charge, and a point charge's Sommerfeld factor at HSE06's harmonic mean mass. That analysis is by our own code. There is no spin–orbit coupling, dispersion term, vibrational entropy or narrowing of the gap by vibrations.", "lab_check": {"result": "This kind missed most of the marks that were set before it was compared with measurements. Only its levels passed. The figures are HSE06's, mostly for Si, Ge and GaN, and no gate oxide or silicon nitride was checked.", "levels": "Passed in HSE06 and DD-r²SCAN, and missed in the other two. 55 of 57 were found, and missed by 0.13 eV on average (10% of the gap), and by up to 0.67. DD-r²SCAN's missed by 0.13, HISS's by 0.18 and r²SCAN's by 0.28. Differences within a host missed by 0.14 eV, which is 90% of their mean size, though those over 0.2 eV had the right sign in 93% of pairs. The only three in oxides (Ga₂O₃ and ZnO) were all about 0.4 eV too shallow (34 to 71% of their depth). HSE06's gaps of GaN and AlN are 8% too narrow, and the other hybrids' 5 to 16% too wide. Oxides' gaps may be further off.", "relaxation_energies": "Missed. 20 were too large by 0.17 eV on average (53% of the measured mean), as an offset and not a factor, and the other hybrids' were larger still. In GaN about 0.07 eV of that comes from how the measured ones are defined. Changes within a host were good to 28%, and those over 0.1 eV had the right sign in 96% of pairs. Ten phonon energies were 37% too low, largely as they leave out the ions beyond the cell.", "light": "Missed. All 16 energies were too low, by 0.45 eV on average (17%; DD-r²SCAN's missed by 12% and HISS's by 11%) and by up to 1.3 in ZnO, though changes over 0.2 eV within a host all had the right sign. Ten widths in GaN were within 11% on average, but their order was unreliable.", "cross_sections": "Missed badly. 30 of 44 got a value. The 16 that release under three times their relaxation energy were off by a median factor of 10, and by up to 10⁵. The other 14 were off by a median factor of about 6,000, and by up to 10¹⁰ or more, nearly all too low, as were all 7 at attractive centres.", "barriers": "Missed. The cross-sections' own had a value for only 11, which missed by 0.02 eV on average, or as much as their size. Of the 16 classical barriers on the curves, 8 were under 0.1 eV, and the rest were 0.12 to 2.3 eV. So a high barrier or a small cross-section here doesn't show that the real capture is slow."}, "known_error": "A random sample, of 69 levels of 25 defects, was repeated in HSE06 in a cell about twice as large, at one k-point. In gaps over 2 eV the levels moved by 0.3% of the gap on average, the relaxation energies by 1.5% of their mean and the barriers by 5% of theirs. In narrower gaps those were 1.3%, 7% and 27%, the last mostly in a few cases. Cross-sections typically moved under twofold, but at worst by over 10⁵ (in Ge). By the later, fuller set of those repeats, about one in nine distances between the minima, and one in seven Huang–Rhys factors, moved by 10% or more. Searching 26 crossings in all coordinates changed their barriers by about 20% of their mean, and lowered 5 by over 0.1 eV. In a small cell, VASP's HSE06 repeated 172 sums of the two relaxation energies to 0.3% of their mean in the wider gaps, and to 0.5% in the narrower. In one more it ended in another electronic state, and was 55% higher. A barrier that rests on an extended curve is rough. Searching 61 defects again, with three times the random moves, found a lower state at 7 of their 183 stable charges (4%).", "definitions": "Q is the mass-weighted distance along the straight line from the higher charge's minimum (x = 0) to the lower's (x = 1). A charge's relaxation energy is its energy at the other's structure above its own minimum. Its phonon energy is from the cell's curvature along Q about that minimum, and its Huang–Rhys factor counts the phonons in its relaxation. A barrier on the curves is the least classical energy at which the two states meet, with the carrier at its band's edge. Tunnelling or a crossing off the line can make a real activation energy far lower, and a repulsive centre's field adds to it. Marcus's is (released − λ)²/4λ, for the mean relaxation energy λ, where the two are within twofold. A capture is inverted if it releases more than the final charge's relaxation energy. Light's energies are vertical ones, between the level and that band's edge. They're given where they lie in the gap and both charges keep the carrier on the defect, and don't show that it glows. A width is at half height, for a Gaussian. It takes one vibration along the line for all those in the cell, and so is narrower than they would give wherever soft and stiff ones both take part. A cross-section is for direct capture by many phonons alone, into one final structure, and is the coefficient over √(3kT/m), with the density-of-states mass. It leaves out capture through excited or hydrogen-like states, other vibrations, Auger capture and light, so a real one can be far larger. The carrier is taken to be in its band, though many oxides trap holes by themselves. A host's atom between the sites, with an empty site beside it, has sometimes just swung aside by about 1 Å, with its bonds whole. A small v is a vacancy.", "notes_with_values_in_HSE06_unless_they_name_another_method": ["In this host HSE06 traps a hole with no defect, about 0.11 eV from its band's edge. So a defect binds one only by as much as its level is deeper than that.", "Some of these results are doubtful; see the notes after them."], "band_gap_eV": {"HSE06": 5.72, "DD-r²SCAN": 6.58, "HISS": 6.58, "r²SCAN": 4.59}, "level_above_valence_band_eV": {"HSE06": 5.66, "DD-r²SCAN": 6.08, "HISS": 6.36, "r²SCAN": 4.78}, "distance_between_the_minima_u½Å": {"HSE06": 1.71, "DD-r²SCAN": 1.67, "HISS": 1.6, "r²SCAN": 1.64}, "longest_move_of_an_atom_Å": {"HSE06": 0.1, "DD-r²SCAN": 0.12, "HISS": 0.11, "r²SCAN": 0.1}, "part_of_each_relaxation_energy_from_ions_beyond_the_cell_eV": 0.28, "states": [{"charge": -2, "net_spin_μB": 1, "structure_in_HSE06": "One Sr lies on a 7-fold site of Hf, with 7 O at 2.28 to 2.47 Å. One Ta lies on a 7-fold site of Hf, with 7 O at 1.95 to 2.29 Å. Those two atoms are 3.32 Å apart.", "relaxation_energy_eV": {"HSE06": 0.81, "DD-r²SCAN": 0.88, "HISS": 0.91, "r²SCAN": 0.71}, "phonon_energy_meV": {"HSE06": 39, "DD-r²SCAN": 42, "HISS": 46, "r²SCAN": 36}, "Huang_Rhys_factor": {"HSE06": 17.0, "DD-r²SCAN": 17.0, "HISS": 17.0, "r²SCAN": 15.0}}, {"charge": -3, "net_spin_μB": 2, "structure_in_HSE06": "One Sr lies on a 7-fold site of Hf, with 7 O at 2.26 to 2.49 Å. One Ta lies on a 7-fold site of Hf, with 7 O at 2.02 to 2.30 Å. Those two atoms are 3.36 Å apart.", "relaxation_is_a_rough_one_from_an_extended_curve_in": "r²SCAN", "relaxation_energy_eV": {"HSE06": 0.7, "DD-r²SCAN": 0.79, "HISS": 0.83, "r²SCAN": 0.62}, "phonon_energy_meV": {"HSE06": 37, "DD-r²SCAN": 40, "HISS": 43, "r²SCAN": 33}, "Huang_Rhys_factor": {"HSE06": 15.0, "DD-r²SCAN": 16.0, "HISS": 16.0, "r²SCAN": 14.0}}], "electron_capture": {"reaction": "Sr_Hf–Ta_Hf(-2) + e⁻ → Sr_Hf–Ta_Hf(-3)", "centre": "repulsive", "energy_released_eV": {"HSE06": 0.06, "DD-r²SCAN": 0.5, "HISS": 0.22, "r²SCAN": -0.2}, "barrier_on_the_curves_eV": {"DD-r²SCAN": 0.03}, "Marcus's_barrier_eV": {"HSE06": 0.16, "DD-r²SCAN": 0.03, "HISS": 0.12, "r²SCAN": 0.28}, "absorbed_light_that_frees_the_carrier_eV": {"HSE06": 0.88, "DD-r²SCAN": 1.37, "HISS": 1.13, "r²SCAN": 0.51}, "doubts_on_the_cross_section": "With the coupling at Sr_Hf–Ta_Hf(-2) instead, HSE06 gives 6.6e-20 cm².", "direct_multiphonon_cross_section_at_300_K_cm²": {"HSE06": 1.6e-21, "DD-r²SCAN": 2.7e-19, "HISS": 7.2e-21, "r²SCAN": 5.8e-24}, "its_range_among_the_hybrids_in_decades": 2.2, "in_HSE06": {"coupling_eV_per_u½Å": 0.025, "coupling_taken_at": "Sr_Hf–Ta_Hf(-3)", "Sommerfeld_factor_at_300_K": 0.00016, "coefficient_at_300_K_cm³_per_s": 1.5e-14, "cross_section_cm²": {"150 K": 8.2e-24, "450 K": 2.1e-20}, "its_activation_energy_near_300_K_eV": 0.18}}, "hole_capture": {"reaction": "Sr_Hf–Ta_Hf(-3) + h⁺ → Sr_Hf–Ta_Hf(-2)", "centre": "attractive", "energy_released_eV": {"HSE06": 5.66, "DD-r²SCAN": 6.08, "HISS": 6.36, "r²SCAN": 4.78}, "barrier_rests_on_an_extended_curve_in": "HSE06, DD-r²SCAN, HISS and r²SCAN", "barrier_on_the_curves_eV": {"HSE06": "over 2.5", "DD-r²SCAN": "over 2.5", "HISS": "over 2.5", "r²SCAN": "over 2.5"}, "Marcus's_barrier_eV": {"HSE06": "over 2.5", "DD-r²SCAN": "over 2.5", "HISS": "over 2.5", "r²SCAN": "over 2.5"}, "emitted_light_eV": {"HSE06": 4.84, "DD-r²SCAN": 5.21, "HISS": 5.45, "r²SCAN": 4.07}, "its_width_at_0_K_eV": {"HSE06": 0.5, "DD-r²SCAN": 0.52, "HISS": 0.54, "r²SCAN": 0.48}, "doubts_on_the_cross_section": "In HSE06 the capture releases over three times its relaxation energy, where one vibration gives far too little, and other routes usually take over. An attractive centre often captures much faster through its hydrogen-like states.", "direct_multiphonon_cross_section_at_300_K_cm²": {"HSE06": "under 1e-24", "DD-r²SCAN": "under 1e-24", "HISS": "under 1e-24", "r²SCAN": "under 1e-24"}, "in_HSE06": {"coupling_eV_per_u½Å": 0.0065, "coupling_taken_at": "Sr_Hf–Ta_Hf(-2)", "Sommerfeld_factor_at_300_K": 45.0}}, "agreement_between_methods": {"the_level_lies": {"in the gap's upper half": "HSE06, DD-r²SCAN and HISS", "outside the gap": "r²SCAN"}, "the_lower_barrier_on_the_curves_is": {"the electron's": "HSE06, DD-r²SCAN, HISS and r²SCAN"}, "the_electron's_capture_is": {"not inverted": "HSE06, DD-r²SCAN, HISS and r²SCAN"}, "the_hole's_capture_is": {"inverted": "HSE06, DD-r²SCAN, HISS and r²SCAN"}, "range_of_λ_among_the_hybrids_as_percent_of_its_mean": 14}, "atoms_in_HSE06": {"orbital_that_takes_the_carrier": "By Löwdin's projections at x = 0.5 and one k-point, which can make like atoms differ, it has 60% on Ta1 (mostly d), and 3% on the half of the atoms that is furthest from the defect.", "bonds_and_near_distances_that_change_most_Å_from_-2_to_-3": ["O3–Ta1 2.042 → 2.131", "Hf3–O4 2.227 → 2.156", "O1–Ta1 1.946 → 2.016", "O5–Hf1 2.261 → 2.194", "O2–Ta1 1.994 → 2.057", "Hf2–O1 1.980 → 1.924"], "columns": "atom | place at x = 0, in Å from the defect's middle | move to x = 1, in Å | moments at x = 0 and 1, in μB | Bader charges likewise", "nearest_atoms": ["Sr1 | -1.23 0.18 -1.10 | 0.02 0.00 0.02 | 0.01 0.01 | 1.58 1.58", "Ta1 | 1.23 -0.18 1.10 | 0.07 0.01 0.01 | 0.68 1.24 | 2.67 2.29", "O1 | 0.80 -0.77 -0.71 | -0.04 -0.09 0.00 | 0.01 0.03 | -1.32 -1.34", "O2 | -0.42 0.93 1.06 | 0.01 0.03 -0.01 | 0.03 0.03 | -1.32 -1.34", "O3 | 0.03 -1.67 1.82 | -0.01 -0.05 0.01 | 0.03 0.05 | -1.35 -1.36", "O4 | 1.85 1.31 2.53 | 0.01 0.06 0.06 | 0.02 0.05 | -1.40 -1.42", "O5 | 2.32 -1.18 2.72 | 0.08 -0.04 0.03 | 0.02 0.05 | -1.40 -1.43", "O6 | 2.30 1.41 -0.08 | 0.01 0.03 -0.01 | 0.02 0.03 | -1.41 -1.41", "O7 | -0.07 2.00 -1.83 | 0.01 -0.01 -0.01 | 0.00 0.00 | -1.34 -1.34", "O8 | 2.98 -1.31 0.13 | 0.04 0.00 -0.03 | 0.02 0.03 | -1.40 -1.41", "O9 | -2.05 -1.35 -2.65 | 0.00 0.00 0.01 | 0.00 0.00 | -1.40 -1.40", "O10 | -2.50 -1.42 0.19 | -0.01 0.00 0.00 | 0.00 0.00 | -1.39 -1.40", "O11 | -2.96 1.48 0.03 | -0.01 -0.01 0.00 | 0.00 0.00 | -1.41 -1.41", "O12 | -2.49 1.40 -2.83 | 0.00 0.00 0.00 | 0.00 0.00 | -1.41 -1.41", "Hf1 | 3.44 -2.75 1.53 | -0.02 0.02 -0.01 | 0.01 0.06 | 2.75 2.73", "Hf2 | 1.69 -2.35 -1.51 | -0.01 0.00 0.00 | 0.01 0.04 | 2.75 2.72", "Hf3 | 0.76 2.86 3.71 | 0.00 0.00 0.01 | 0.01 0.01 | 2.76 2.76"]}, "curves_in_HSE06": {"columns": "x | Q in u½Å | the cell's energy in eV above its own minimum, of Sr_Hf–Ta_Hf(-2) | of Sr_Hf–Ta_Hf(-3). Brackets mark a point that the curve leaves out, as one charge's electrons are changing their state there or before it, and a dash one that wasn't obtained.", "points": ["-2.33 | -3.98 | 2.451 | –", "-1.64 | -2.82 | 1.374 | –", "-1.07 | -1.83 | 0.596 | –", "-0.51 | -0.88 | 0.140 | (0.684)", "0.00 | 0.00 | 0.000 | 0.421", "0.25 | 0.43 | 0.033 | 0.248", "0.50 | 0.86 | 0.132 | 0.113", "0.75 | 1.28 | 0.298 | 0.029", "1.00 | 1.71 | 0.529 | 0.000", "1.55 | 2.66 | 1.271 | 0.147", "2.11 | 3.61 | 2.339 | 0.606", "2.68 | 4.59 | (3.718) | 1.402", "3.28 | 5.62 | – | 2.600"]}, "host_crystal": {"primitive_cell_Å": ["5.1136 0.0000 -0.0068", "0.0000 5.1816 0.0000", "-0.8647 0.0000 5.2237"], "supercell_matrix": [[-1, 2, -1], [1, 2, 1], [2, -1, -1]], "nearest_image_Å": 12.4, "means_over_directions_in_r²SCAN": {"optical_permittivity": 4.55, "static_permittivity": 17.6, "mean_longitudinal_optical_phonon_meV": 83}, "masses_of_one_band_and_valley_in_HSE06": {"electron": {"density_of_states": 1.6, "harmonic_mean": 1.3}, "hole": {"density_of_states": 3.1, "harmonic_mean": 2.7}}}, "notes_on_the_results": {"notes_with_values_in_HSE06_unless_they_name_another_method": ["In the search for starts this pair at -3 lay above its separated parts at every Fermi level, so there it isn't bound, and would last only while they can't move.", "In r²SCAN the level lies outside the gap, so one of the two charges would give up its carrier to a band."]}, "run_times": ["HSE06 relaxation and search for lower electronic states in our DFT code, 3 runs (144 atoms): 43 to 45 s each on one H100.", "HSE06 in our DFT code: both charges' relaxations, the points of both curves, and the searches for lower electronic states (144 atoms): 371 s on one H100.", "HSE06 relaxation of the perfect supercell, and band edges in the primitive cell, in our DFT code (144 atoms): 19 s on one H200.", "HSE06 electron–phonon couplings with the band edges in our DFT code (144 atoms): 224 s on one H100.", "DD-r²SCAN in our DFT code: both charges' relaxations, the points of both curves, and the searches for lower electronic states (144 atoms): 424 s on one H100.", "DD-r²SCAN relaxation of the perfect supercell, and band edges in the primitive cell, in our DFT code (144 atoms): 17 s on one H200.", "HISS in our DFT code: both charges' relaxations, the points of both curves, and the searches for lower electronic states (144 atoms): 425 s on one H100.", "HISS relaxation of the perfect supercell, and band edges in the primitive cell, in our DFT code (144 atoms): 49 s on one H200.", "r²SCAN in our DFT code: both charges' relaxations, the points of both curves, and the searches for lower electronic states (144 atoms): 1,685 s on 32 vCPUs (AMD EPYC 9755).", "r²SCAN relaxation of the perfect supercell, and band edges in the primitive cell, in our DFT code (144 atoms): 20 s on 32 vCPUs (AMD EPYC)."]}